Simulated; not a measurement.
{"film": "amorphous Ga–Sn–Zn oxide (Ga:Sn:Zn = 1:2:4)", "defect": "one added H", "series": "Added H atoms in amorphous Ga–Sn–Zn oxide (Ga:Sn:Zn = 1:2:4), from site to site", "method": "Plane-wave PAW DFT in our DFT code, at the one k-point (¼, ¼, ¼) and at the film's own fixed lattice. r²SCAN found the structures, with the middle of a smooth cutoff at 330 eV in the searches and then at 540 eV. HSE06, DD-PBE0 and HISS are single points at those structures, at 510 eV. DD-PBE0 has 1/ε∞ = 0.275 of exact exchange, by the film's calculated ε∞, and HISS is a double range-separated hybrid. An even number of electrons was relaxed without spin, and then tested for a lower magnetic state in r²SCAN, but in the hybrids only at saddles with a narrow gap. \"HSE06, relaxed\" is no single point, but has each structure converged again in HSE06. At each charge DFT relaxed starting structures about the site, and for a full shell that stayed there a learned potential proposed more. The lowest form at the site was taken, which needn't be the lowest in the cell. Where hops were searched, it then settled, step by step, into any lower minimum that it reaches with its electrons kept, either over less than 0.2 eV or, if that minimum is no hop away, by a way no higher than its lowest hop. Values are for the settled form unless they say otherwise. H was searched throughout one sphere, of radius 3.5 Å about an O, so its forms lie at different places. At +1 it's a hydroxyl. At −1 it was searched as H⁻ on metal, and separately as a hydroxyl beside two electrons that metals trap within 4.2 Å of the H, and a level takes the lower of those in each method unless it says otherwise. That second search mostly began by drawing two metals together as the O between them made way, or by making room for a lone pair on any Sn, Sb or Ge. It had no learned potential, hops or settling, so how fast its form arises is unknown, and charge 0 wasn't started from it. A formation energy has the Fermi level at the conduction edge, counts O from ½O₂ and H from ½H₂ at rest, and has Kumagai and Oba's correction for a charge's images. A level (q/q′) is the Fermi level at which those charges tie. Levels are counted from the same method's conduction edge in the perfect cell, with its atoms at rest, so a negative one is in the gap and a positive one in the band. That edge is at Γ, from a 2×2×2 mesh. Electrons that spread over more than a quarter of the atoms are the band's, and give no value. Atoms' shares and charges, lengths and harmonic wavenumbers are r²SCAN's. A free energy adds the ideal gas and three modes for each atom that comes or goes, and no other change in the film's vibrations or edges. To see whether the glass itself had relaxed, each full shell's form was undone, with any missing O put back in the best of up to 25 holes. A form one hop away wasn't, and may include such a gain. It's the end of one of the lowest few hops, and others may end lower. A metal counts as bonded to O and to H within 2.35 and 2.2 Å for Ga, 2.6 and 2.35 Å for Sn and 2.5 and 2.25 Å for Zn. A bond to O is broken or made if it passes that by 0.15 Å on both sides. Coordinates are in Å from the O, the vacant site, the H or the middle of two H.", "film's_making": "The film is modelled by 6 cubic and periodic cells of 165 atoms, with no surface and no hydrogen of their own. They're fully oxidised (Ga at +3, Sn at +4, Zn at +2), so no cation dopes them, and they have no carriers. A learned potential cooled each from a melt, at 30 K/ps from 1,900 to 700 K, at no pressure. Its cations began mixed at random, and cells so small can't show whether they would separate. r²SCAN relaxed the cells to zero pressure, though a cube keeps a shear stress, mostly of 1 to 2 GPa, and aged them: it put a vacancy (neutral, and +2) or a proton at each O, or a hydride beside each metal atom, relaxed, undid that and relaxed again, and kept forms that were over 0.04 eV lower with no O–O or metal–metal bond. A wider search can still find lower ones. A sputtered or ALD film isn't made so, and its structure may differ.", "known_errors": "A random sample of defects was repeated, across some tens of amorphous oxides of In or Sn with various other cations. At the same structures, 34 r²SCAN levels differed in VASP by 0.03 eV, and 70 formation energies by 0.05 (root mean squares; 2 and 4% of the gap). From each method's conduction edge, 136 levels lay on average 0.53 eV higher in r²SCAN than in the RPA with G₀W₀'s edge, and 0.38 higher in HSE06 (20 and 14% of G₀W₀'s gap). DD-PBE0's and HISS's differed from the RPA's by 2 and 4% of it (root mean squares), though their gaps are 19 and 23% wider. None of those was a one-electron level, or that of a hydroxyl's own search. At 16 sites in ten oxides with other cations than In, Ga and Zn, about 50% more starts were added to r²SCAN's search for a hydroxyl at −1. Fourteen kept their energy within 0.05 eV. One came out 0.09 eV higher, and one 0.74 lower, which lowers its level by about a third of r²SCAN's gap. The following tests are of the same methods in amorphous In–Ga–Zn oxides. At 34 sites r²SCAN's search was repeated with twice the effort and another seed. Of their 60 forms, 49 kept their energy within 0.05 eV. Seven came out lower, by up to 0.4 eV (about 30% of r²SCAN's gap), and four higher, by up to 0.75. Forms in five compositions were relaxed again in cells eight times as large, in r²SCAN at the lower cutoff and with no new search. Some bare vacancies then gave their electrons to the band, and fell by 0.4 to 1.5 eV (30% of r²SCAN's gap or more), so the small cell can hold forms that a film wouldn't. They were all three neutral ones whose filled level lay within 0.3 eV of the conduction edge, three of 13 from there to 0.7, and seven of nine at +1 within 0.6, but none of 13 deeper forms. With electrons kept at the defect, 39 levels moved by 0.05 eV (root mean square; 4% of that gap), and 81 formation energies by 0.06, but 20 others, in which more than five atoms move over 0.5 Å, by 0.18 (15%). Those tests were made before the hydroxyl was searched at −1. With about twice the starts its energy stayed within 0.05 eV at 17 of 24 sites, fell at six, by up to 0.3 eV (about 25% of r²SCAN's gap), and rose at one, by 0.4. A site then also starts from the whole cell's other minima, which lowered about one in eight, by a median of 0.3 eV and up to 1.2. Others may be missed by as much. In cells eight times as large, 20 forms with two electrons trapped beside one H were relaxed again too. Five of the nine whose filled level lay over r²SCAN's conduction edge or within 0.3 eV of it gave them to the band, but none of 11 deeper ones. With their electrons kept, their levels moved by 0.05 eV (root mean square; 3% of r²SCAN's gap). With the hydroxyl, 13 r²SCAN levels differed in VASP by 0.02 eV (2% of the gap), and 11 lay on average 0.57 eV over the RPA's, HSE06's 0.36 over, DD-PBE0's 0.04 under and HISS's 0.06 over (19, 12, 1 and 2% of G₀W₀'s gap). The correction for images puts its whole charge at the H, which by a model of two point charges lowers its level by about 0.02 eV.", "lab_check": "Nothing that this method gives for defects in this film has been checked against measurements. Against six measured amorphous oxides with Sn or Mg, HSE06's gaps were on average 31% too narrow, and HISS's and DD-PBE0's 12 and 15% off (root mean squares). What follows is of the same method in oxides of In, Ga and Zn alone. We found no measured thermodynamic level or formation energy of this defect in an amorphous film, so those and their trends with composition are unchecked. r²SCAN and HSE06 make H a shallow donor in crystalline ZnO, In₂O₃ and β-Ga₂O₃, as H or muonium is observed to be, while DD-PBE0 and HISS put its (+1/−1) level 0.3 eV under β-Ga₂O₃'s conduction edge. In dense amorphous InGaZnO₄ each method makes the lowest H⁺ stabler than the lowest H⁻ up to the conduction edge, in all eight cells, and in HSE06 no neutral atom was stable at any of 58 sites, as measured carriers and muons imply. A hydroxyl beside two trapped electrons, which was searched after that check, is stabler than the cell's lowest H⁺ at the edge in one of them in DD-PBE0 and HISS, and in none in r²SCAN or HSE06. With no bar set, H⁻'s filled level there (at the 50 or so sites where it stood out from the valence band) was on average 27% shallower in HSE06 than a measured state that grows with H but may be OH's, and 3 to 6% deeper in HISS and DD-PBE0. Five of hydrogen's harmonic wavenumbers in crystalline ZnO and In₂O₃ were 5.3% from measured ones in r²SCAN (root mean square, with the stretches' anharmonicity taken out), which just misses our bar of 5%. HSE06's gap of amorphous InGaZnO₄ is 21% under measured ones, and DD-PBE0's and HISS's are 8 to 9% over.", "cell": {"atoms": "Ga10 Sn20 Zn40 O95", "side_Å": 12.75, "film's_density_g/cm³": 5.86}, "site": "cell 5, site 118, an O that was chosen at random, apart from its cell's others", "cell's_gap_eV": {"r²SCAN": 1.18, "HSE06": 2.33, "DD-PBE0": 3.27, "HISS": 3.22, "HSE06, relaxed": 2.39}, "calculated_static_permittivity_in_the_correction": 13.1, "charges": [{"charge": "+1", "starting_structures": "56, of which 10 went to another place or bonding", "hydrogen_is": "a hydroxyl", "hydrogen": [{"nearest_O_Å": 1.027, "next_O_Å": 1.5, "between_those_O_Å": 2.47, "nearest_O's_metals": "Sn at 2.04 Å (5 O), Zn at 2.07 Å (4 O), Zn at 2.37 Å (5 O)", "Bader_charge_e": 0.64}], "from_the_chosen_site_Å": 2.75, "film's_change": {"furthest_move": "Zn by 0.98 Å", "move_over_0.5_Å": "1 Zn and 3 O", "bonds_broken": "1 Ga–O and 3 Zn–O", "bonds_made": "1 Ga–O and 1 Zn–O"}, "atoms_within_3.5_Å_xyz": "H 0.00 0.00 0.00; O 0.60 0.84 -0.03; O -1.15 -0.85 0.43; Zn -0.08 1.42 1.84; Sn 2.37 0.71 -1.03; Zn -0.91 2.59 -0.54; O 2.03 -1.25 -1.53; Sn -1.67 -2.29 -0.80; Sn -2.89 0.33 0.53; O -2.36 1.40 -1.12; O 1.51 -1.47 2.11; O -2.01 1.50 1.81; O -0.94 -1.65 -2.66; Zn 0.71 -2.97 1.45; O 0.02 3.30 1.11", "H's_wavenumbers_cm⁻¹": [2572, 1203, 1008], "formation_energy_eV": {"r²SCAN": -0.67, "HSE06": -0.49, "DD-PBE0": -0.1, "HISS": -0.22, "HSE06, relaxed": -0.43}, "of_which_the_images'_correction_in_r²SCAN_eV": 0.1, "to_add_for_a_free_energy_eV": {"for its H, against 0.05 bar of H₂": {"100 °C": 0.41}}}, {"charge": "0", "searched_without": "any start from the hydroxyl beside trapped electrons, which with one electron may be a form too, and the lowest", "starting_structures": "2, of which 1 trapped their charge elsewhere in the film and 1 gave electrons to the conduction band", "no_form": "r²SCAN found none here, and the hybrids weren't tried."}, {"charge": "−1", "searched_as": "H⁻ on metal", "starting_structures": "45, of which 7 went to another place or bonding and 4 gave electrons to the conduction band", "hydrogen_is": "H on metal", "hydrogen": [{"nearest_O_Å": 2.383, "its_metals": "Zn at 1.70 Å (3 O), Sn at 1.79 Å (5 O)", "Bader_charge_e": -0.45}], "from_the_chosen_site_Å": 2.27, "film's_change": {"furthest_move": "Zn by 0.36 Å"}, "atoms_within_3.5_Å_xyz": "H 0.00 0.00 0.00; Zn 1.23 0.93 -0.72; Sn -0.94 -1.45 -0.48; O -0.29 2.24 -0.76; O 0.04 -2.02 1.29; O -2.36 -0.17 0.57; O 2.45 0.10 0.47; Zn 1.51 -0.90 1.88; O -1.60 -0.22 -2.21; Zn -1.60 0.33 2.26; O 0.21 -2.28 -1.86; O 1.47 0.41 -2.53; Ga -1.41 1.69 -2.12; Ga 0.65 -1.11 -3.18", "H's_wavenumbers_cm⁻¹": [1839, 870, 821], "highest_filled_Kohn–Sham_level_with_over_8%_on_H,_where_near_or_over_the_valence_edge_eV": {"HSE06": -2.28, "DD-PBE0": -3.2, "HISS": -3.11, "HSE06, relaxed": -2.34}, "formation_energy_eV": {"r²SCAN": 0.82, "HSE06": 0.64, "DD-PBE0": 0.22, "HISS": 0.21, "HSE06, relaxed": 0.6}, "of_which_the_images'_correction_in_r²SCAN_eV": 0.12, "a_lower_form_one_hop_away": {"hop": "from H on metal to a hydroxyl", "barrier_in_r²SCAN_eV": 0.93, "formation_energy_eV": {"r²SCAN": 0.4, "HSE06": 0.11, "DD-PBE0": -0.29, "HISS": -0.19, "HSE06, relaxed": 0.07}}, "to_add_for_a_free_energy_eV": {"for its H, against 0.05 bar of H₂": {"100 °C": 0.34, "250 °C": 0.46}}}, {"charge": "−1", "searched_as": "a hydroxyl beside two trapped electrons", "starting_structures": "107, of which 23 gave electrons to the conduction band, 22 went to another place or bonding and 5 trapped their charge elsewhere in the film", "hydrogen_is": "a hydroxyl", "hydrogen": [{"nearest_O_Å": 0.983, "next_O_Å": 1.85, "between_those_O_Å": 2.79, "nearest_O's_metals": "Zn at 1.99 Å (4 O), Sn at 2.06 Å (6 O), Sn at 2.40 Å (6 O)", "Bader_charge_e": 0.62}], "trapped_electrons": {"in_a_bond_or_lone_pair_whose_level_is_mixed_with_r²SCAN's_highest_valence_state,_or_lies_under_it": "Sn with 3 O (and gains 0.86 e), Zn with 3 O (and gains 0.32 e)", "closest_of_those_metals": "Sn–Zn at 2.54 Å, against 3.59 in the perfect film"}, "from_the_chosen_site_Å": 2.9, "film's_change": {"furthest_move": "Sn by 1.40 Å", "move_over_0.5_Å": "1 Sn, 1 O, 1 Ga and 1 Zn", "bonds_broken": "1 Ga–O, 2 Sn–O and 1 Zn–O", "bonds_made": "1 Ga–O and 2 Zn–O"}, "atoms_within_3.5_Å_xyz": "H 0.00 0.00 0.00; O -0.44 0.20 0.86; O 0.37 0.13 -1.81; O 2.05 -0.49 1.26; Sn -2.12 1.34 0.48; Zn 0.75 0.43 2.43; O -2.51 -0.29 -0.69; O -0.43 -2.56 0.56; Ga 0.50 2.02 -1.65; O -1.38 1.98 -1.38; O 1.56 2.36 -0.16; Sn 1.63 -2.39 0.46; Sn -1.63 -1.62 1.87; Sn -1.64 0.04 -2.56; Zn 2.99 0.93 -0.03; Ga 2.04 -0.62 -2.45; O 2.13 -2.11 -1.41; O -2.75 0.06 2.08; O -0.33 -0.99 3.29", "H's_wavenumbers_cm⁻¹": [3362, 1096, 876], "trapped_electrons'_Kohn–Sham_level_eV": {"DD-PBE0": -3.06, "HISS": -2.9}, "formation_energy_eV": {"r²SCAN": -0.4, "HSE06": -0.68, "DD-PBE0": -1.11, "HISS": -1.12, "HSE06, relaxed": -0.72}, "of_which_the_images'_correction_in_r²SCAN_eV": 0.08, "to_add_for_a_free_energy_eV": {"for its H, against 0.05 bar of H₂": {"100 °C": 0.45}}, "relaxed_at_+1,_in_r²SCAN_at_the_lower_cutoff": {"over_the_form_given_at_+1_eV": 2.97, "film's_furthest_atom_from_its_first_place_Å": 1.4}}], "level_(+1/−1)_from_the_conduction_edge_eV": {"r²SCAN": 0.13, "HSE06": -0.1, "DD-PBE0": -0.5, "HISS": -0.45, "HSE06, relaxed": -0.15}, "that_level_with_each_form_at_−1_eV": {"searched as H⁻ on metal": {"r²SCAN": 0.75, "HSE06": 0.56, "DD-PBE0": 0.16, "HISS": 0.22, "HSE06, relaxed": 0.51}, "searched as a hydroxyl beside two trapped electrons": {"r²SCAN": 0.13, "HSE06": -0.1, "DD-PBE0": -0.5, "HISS": -0.45, "HSE06, relaxed": -0.15}}, "that_level_with_the_lower_forms_one_hop_away_eV": {"r²SCAN": 0.13, "HSE06": -0.1, "DD-PBE0": -0.5, "HISS": -0.45, "HSE06, relaxed": -0.15}, "stable_charge_at_the_conduction_edge,_before_any_hop": {"r²SCAN": "+1", "HSE06": "−1", "DD-PBE0": "−1", "HISS": "−1", "HSE06, relaxed": "−1"}, "those_methods_agree_on_it": false, "note_on_the_runs": "A run of rough relaxations has up to four, with the time of all and the steps of the longest.", "run_times": ["rough r²SCAN relaxations of a search, in our DFT code, 61 runs (165 to 166 atoms): 107 to 2,058 s each on 4 vCPUs (AMD EPYC, Intel Xeon).", "relaxations with a learned potential, and not DFT, 2 runs (166 atoms): 5 to 6 s each on one shared H100.", "r²SCAN relaxation and single point, in our DFT code, 4 runs (165 to 166 atoms): 204 to 398 s each on 8 vCPUs (AMD EPYC, Intel Xeon).", "single points in HSE06, DD-PBE0, HISS, with the search for lower states, in our DFT code, 3 runs (166 atoms): 39 to 65 s each on one H100.", "HSE06 relaxation and single point, in our DFT code, 3 runs (166 atoms): 22 to 32 s each on one H100.", "r²SCAN force constants by finite differences, in our DFT code, 3 runs (166 atoms): 169 to 817 s each on 8 vCPUs (AMD EPYC, Intel Xeon).", "the molecule H₂ in each method, in our DFT code (2 atoms): 149 s on 8 vCPUs (AMD EPYC).", "single points in HSE06, DD-PBE0, HISS, with the search for lower states, in our DFT code (165 atoms): 981 s on 16 vCPUs (Intel Xeon).", "HSE06 relaxation and single point, in our DFT code (165 atoms): 456 s on 16 vCPUs (AMD EPYC).", "single points in r²SCAN, HSE06, DD-PBE0, HISS, with the search for lower states, in our DFT code (165 atoms): 2,786 s on 32 vCPUs (AMD EPYC).", "single points in HSE06, with the search for lower states, in our DFT code (165 atoms): 45 s on one H100."]}